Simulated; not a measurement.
{"formula": "Ag15AuIn4", "space_group": "P4/mmm", "property": "Mössbauer parameters", "of": {"nucleus": "197Au"}, "method": {"name": "r²SCAN", "program": "dft", "known_error": "Those of linear gold(I) were 11 to 38% too small, and those of square-planar gold(III) up to 1.9 mm/s off, most of all where the measured one is near zero."}, "notes": ["Spin–orbit coupling is left out, which can move the gradients at and beside Au and In. In our tests it moved some heavy elements' by next to nothing, and Bi's in Bi₂Se₃ by over half."], "values": {"sites": {"Au": {"isomer_shift_mm_per_s": null, "quadrupole_splitting_mm_per_s": 0.22, "Vzz_1e21_V_per_m2": 2.1, "asymmetry": 0, "Vzz_axis": "along c"}}}, "structure": {"cell": {"a": 4.174, "c": 20.84}, "sites": [["Ag", "1a", 0, 0, 0], ["Ag", "2e", 0, 0.5, 0.5], ["Ag", "2g", 0, 0, 0.1972], ["Ag", "2g", 0, 0, 0.3988], ["Ag", "4i", 0, 0.5, 0.0965], ["Ag", "4i", 0, 0.5, 0.2976], ["Au", "1c", 0.5, 0.5, 0], ["In", "2h", 0.5, 0.5, 0.1959], ["In", "2h", 0.5, 0.5, 0.3987]], "relaxed_in": "r²SCAN", "starting_structure": "a calculated one from the Alexandria database"}, "ground_state": {"method": "r²SCAN", "program": "dft", "energy_above_hull_meV_per_atom": 27, "magnetic_order": "none"}, "notes_on_the_results": {"notes": ["The parameters are for atoms at rest. Velocities are for the γ ray of 77.3 keV. The splitting has the sign of eQVzz, for the ground level's tabulated quadrupole moment Q of +547 mb (Stone, IAEA, INDC(NDS)-0833, 2021).", "At Au the isomer shift comes out as +1.44 mm/s.", "At Au, a coarser mesh of k-points changes the quadrupole splitting by 0.03 mm/s.", "By Löwdin's projections in the DFT code, Au's d orbitals hold 9.80 electrons, and dxy + dx²−y² − (dxz + dyz)/2 − dz² is +0.01, with z along the axis of Vzz. These counts move charge from anions to cations, so they compare only between sites with like neighbours, and to about 0.03 electron. A positive imbalance makes Vzz more positive, but uneven p orbitals, which aren't counted, often outweigh it.", "The isomer shift is against a source in Pt, from the density at the nucleus by a straight line that is fitted to the measured shifts of 12 sites. It misses those by nearly a fifth of their range, so the shift isn't given as a value."]}, "run_times": {"this_property": ["r²SCAN single point with electric field gradients (20 atoms, 484 k-points): 54 s on 4 vCPUs (Intel Xeon).", "r²SCAN single point with electric field gradients on a coarser k-mesh as a check (20 atoms, 288 k-points): 43 s on 4 vCPUs (Intel Xeon).", "r²SCAN single point (20 atoms, 576 k-points): 63 s on 16 vCPUs (Intel Xeon).", "Together these used 23 vCPU-minutes."]}}